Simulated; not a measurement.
{"formula": "K2Zn2Si8O19", "space_group": "C2", "property": "piezoelectric response", "method": {"name": "r²SCAN, from the Berry phases and stresses of strained cells, the Born charges and the vibrations at Γ, at 0 K", "program": "dft", "known_error": "In our tests of r²SCAN on three crystals like wurtzite, d₃₃ was 2 to 20% from the measured one, and a soft crystal's coefficients, or those whose electrons' and atoms' parts largely cancel, can be much further off."}, "notes": ["The coefficients are the independent ones of one domain, in Voigt's notation, with x along a and y in the plane of a and b. e is for a held strain, and d for a free crystal. Both change sign in the inverted crystal.", "The remaining notes are on the crystal's structure and ground state.", "The gap in r²SCAN is typically 20 to 30% too narrow, by our tests."], "structure": {"cell": {"a": 13.776, "b": 5.075, "c": 12.457, "beta": 107.15}, "sites": [["K", "4c", 0.123, 0, 0.1475], ["Zn", "4c", 0.1997, 0.037, 0.9115], ["Si", "4c", 0.0029, 0.6689, 0.6667], ["Si", "4c", 0.073, 0.5286, 0.9246], ["Si", "4c", 0.1255, 0.18, 0.4263], ["Si", "4c", 0.2051, 0.9453, 0.6601], ["O", "2a", 0, 0.6294, 0], ["O", "4c", 0.0138, 0.6412, 0.7988], ["O", "4c", 0.0345, 0.3933, 0.3963], ["O", "4c", 0.0822, 0.8937, 0.3789], ["O", "4c", 0.0824, 0.2159, 0.9288], ["O", "4c", 0.1075, 0.7524, 0.6447], ["O", "4c", 0.1771, 0.1647, 0.5601], ["O", "4c", 0.1821, 0.6781, 0.9661], ["O", "4c", 0.2061, 0.2558, 0.3603], ["O", "4c", 0.244, 0.072, 0.7816]], "relaxed_in": "r²SCAN", "starting_structure": "a calculated one from the Materials Project"}, "values": {"largest_longitudinal_e_C_per_m2": 0.29, "largest_longitudinal_d_pC_per_N": 3.6, "largest_shear_d_pC_per_N": 4.9, "size_of_hydrostatic_d_pC_per_N": 3.8, "largest_longitudinal_g_mV_m_per_N": 65.4, "largest_thickness_coupling_k2_percent": 1.9, "largest_shear_thickness_coupling_k2_percent": 1.5, "largest_clamped_film_e31f_C_per_m2": 0.22, "largest_harvesting_figure_GPa": 0.94, "e_C_per_m2": {"e14": -0.08, "e16": -0.02, "e21": -0.01, "e22": -0.29, "e23": -0.04, "e25": -0.17, "e34": 0.06, "e36": 0.04}, "d_pC_per_N": {"d14": -2.4, "d16": -0.2, "d21": -0.7, "d22": -3.6, "d23": 0.5, "d25": -4.1, "d34": 1.6, "d36": 0.8}, "elastic_constants_GPa": {"C11": 95.7, "C12": 3.5, "C13": 32.2, "C22": 83.1, "C23": 44.5, "C33": 161, "C44": 33.2, "C55": 38.7, "C66": 41.5, "C15": -12.4, "C25": 3.2, "C35": -15.4, "C46": 4.9}}, "ground_state": {"method": "r²SCAN", "program": "dft", "energy_above_hull_meV_per_atom": 0, "magnetic_order": "none"}, "notes_on_the_results": {"notes": ["The longitudinal e is largest in size along b, at −0.29 C/m². Of that, +0.18 comes from the electrons with the atoms held, and −0.47 from the atoms' shifts, to which the vibration at 1006 cm⁻¹ (61% O and 39% Si, by kinetic energy) gives −0.26.", "A plate's most nearly longitudinal thickness vibration has a coupling k² of up to 1.9%, with the plate's normal along b. Along it, the static permittivity with the cell held is 6.0, and the stiffness against stretching is 83 GPa. A shear thickness vibration's k² is up to 1.5%, with the normal along (x, y, z) = (−0.30, 0.90, 0.33). Its motion is along (x, y, z) = (0.03, −0.49, 0.87), with an e of 0.17 C/m² in size and a stiffness at zero field of 38.2 GPa. The static permittivity along that normal is 5.9.", "In a film that its substrate holds in the plane, the transverse coefficient e₃₁,f, which is the charge on its faces for a stretch in the plane, is up to 0.22 C/m² in size, with the film's normal along b. With that normal, e₃₁,f is +0.22 C/m² for a stretch along (x, y, z) = (−0.58, 0.00, 0.82), against −0.11 for one across that. Of the +0.22, −0.12 comes from the electrons with the atoms held, and +0.34 from the atoms' shifts. The harvesting figure e₃₁,f²/ε is up to 0.94 GPa, with the normal along (x, y, z) = (−0.25, 0.61, 0.75), where the film's relative permittivity is 5.8.", "In size, the largest longitudinal d is 3.6 pC/N, along b. The largest voltage coefficient g of a plate with electrodes on its faces, which is d over the free crystal's permittivity, both along its normal, is 65.4 mV m/N, along b. The largest shear coefficient of any cut is 4.9 pC/N in size, with the field along (x, y, z) = (−0.45, 0.82, 0.35), and the shear in a plane that contains the field. The hydrostatic coefficient, which is the polarisation that an equal pressure on all sides gives, is 3.8 pC/N in size. For a field along the polar axis, in whichever sense gives the larger result, the least of the three principal strain coefficients is −2.0 pC/N."]}, "run_times": {"this_property": ["r²SCAN DFPT Γ-point phonons, permittivity and Born charges with their ground state (31 atoms, 30 k-points, further k-points of its own for the field's response): 5.5 min on 16 vCPUs (Intel Xeon).", "r²SCAN single point with Berry-phase polarisation, 9 runs (31 atoms, 50 k-points): 7 to 39 s each on 16 vCPUs, summing to 3.3 min.", "Together these used 2.3 vCPU-hours."]}}